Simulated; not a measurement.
{"material": "amorphous SiO₂/largely crystalline HfO₂ with an oxide layer of 75% Nb and 25% Ga", "family": "dipole layers between amorphous silica and largely crystalline hafnia", "design": {"dopant": "Ga", "codopant": "Nb", "share": 75}, "added_cations_1e14_per_cm2": {"Ga": 1.81, "Nb": 5.44}, "method": "Learned potentials made this structure. NEP89 quenched the two films, and PET-MAD relaxed them, and then, with every mass set to 25 u, melted the middle of the stack at 5000 K, held it at 3200 K for 4.5 ps, cooled it to 1400 K in 9 ps and then to 100 K, and relaxed it. r²SCAN at 500 eV (PAW, Γ point, dipole correction) then relaxed it for up to 12 steps, towards 0.12 eV/Å. Atoms tagged 0 stayed where the potentials put them, and those tagged 2 moved as one body. The undoped stacks' and crystalline oxides' values were calculated beforehand in the DFT code, with the same PAW files. A threshold shift is the vacuum step of a blank, which is the same stack with a layer of HfO₂, less this stack's.", "check_against_measurements": "This method missed its check: for six elements, differences between mean shifts were 0.32 V off, where 0.25 was allowed and predicting no change gives 0.44. That supports a large change's direction, and not its size. The other quantities are unchecked. No measured shift was compared for Ga. No measured shift was compared for Nb.", "limits": "There is no silicon channel, gate metal or fixed charge, and the layer was put at the interface by hand. The potentials have no explicit long-range electrostatics. PET-MAD's energies favour large dipoles more than r²SCAN's do, so it probably exaggerates differences between layers. The slab's free faces can set its gap. The melt's height is fixed by an assumed volume for each oxide, which the added thickness mostly repeats.", "note": "This is one small glass. Its step scatters from glass to glass by 0.6 to 1.2 V, depending on the layer, so only the mean of many is a prediction. A state's shares are as the DFT code divides it among the atoms, and another division would give other shares.", "zero_of_the_shifts": "The blank only adds HfO₂ to HfO₂, which should shift nothing, yet its vacuum step lies 0.26 ± 0.05 V from that of the stack with no layer, for an unknown cause. So the zero of these shifts is unsure by about that much, and those from the blank were mostly more negative than the measured ones. This layer's mean shift is negative from the blank and positive from the stack with no layer, so the calculation doesn't show which way it moves a threshold.", "threshold_shift_of_all_cells_V": {"mean": -0.053, "standard_error": 0.064, "cells": 125, "mean_from_the_stack_with_no_layer": 0.201}, "r2SCAN": {"vacuum_step_hafnia_less_silica_eV": -0.793, "slab_gap_eV": 2.927, "highest_filled_state_shares": {"Si": 0.0, "O": 0.94, "Hf": 0.06, "Ga": 0.0, "Nb": 0.01}, "lowest_empty_state_shares": {"Si": 0.0, "O": 0.31, "Hf": 0.06, "Ga": 0.0, "Nb": 0.63}, "threshold_shift_V": -0.059, "largest_force_left_eV_per_angstrom": 0.553, "dopants": {"Ga": {"effective_coordination_number": 4.01, "oxygen_bond_angstrom": 1.846, "share_of_its_oxygens_on_Si": 0.29, "share_of_its_oxygens_on_Hf": 0.14}, "Nb": {"effective_coordination_number": 4.29, "oxygen_bond_angstrom": 1.896, "share_of_its_oxygens_on_Si": 0.11, "share_of_its_oxygens_on_Hf": 0.67}}, "Si_O_Si_bridges": 45, "oxygens_on_one_Si": 6, "O_O_bonds": 0}, "structure_from_the_learned_potentials": {"cell_angstrom": [10.5, 10.5, 30.0], "elements": "Si O Si O O O O O O Si O O O O Si Si O Si O Si O O O O Si O Si Si O O Si O O Si Si Si O O O Si O Si O O O Si Si Si Si O O O O O O O O O O O Si Si O O Si O O Si O O O O O O O Hf Hf O O Hf O O O Hf O O Hf O Hf O O Hf O Hf O O Hf Hf O O Hf O O Hf O O O O Hf Hf Hf O O O O O Hf O Hf O O O O O O O O Hf Hf O O O Hf Hf Hf O O O O O O Hf Hf O O O O Ga O O Nb O O O O O O O Nb Nb O Ga O Nb Nb O O Nb O O", "tags": "00010100001101010001111001111001111101100101001000011001000111011110001111212111112121212121211111221211212122221112212222211211122122121222122211111111111111111111111111", "positions_angstrom": [[9.522, 5.212, 6.685], [1.116, 10.161, 7.895], [8.882, 2.516, 6.678], [1.451, 9.912, 11.996], [2.77, 6.05, 5.852], [8.138, 3.683, 12.945], [8.828, 3.955, 5.901], [6.67, 3.954, 9.251], [2.35, 8.626, 5.97], [1.227, 9.735, 6.306], [1.917, 7.45, 12.967], [9.879, 5.625, 12.446], [7.623, 1.512, 6.411], [4.486, 8.292, 10.342], [9.323, 7.994, 6.624], [3.353, 4.426, 9.439], [2.025, 3.406, 5.59], [4.542, 7.228, 9.135], [2.175, 1.933, 7.64], [2.663, 0.381, 11.546], [8.358, 1.044, 10.921], [0.145, 1.273, 9.449], [2.477, 1.898, 12.061], [5.944, 7.46, 8.317], [6.15, 8.318, 6.937], [4.018, 10.183, 12.106], [9.058, 6.996, 12.114], [9.996, 7.988, 9.716], [2.734, 0.52, 9.912], [8.635, 5.38, 8.052], [1.447, 2.0, 6.183], [5.23, 7.858, 12.828], [6.013, 2.021, 11.128], [6.361, 7.15, 13.785], [9.374, 4.118, 12.019], [1.783, 3.355, 11.848], [1.71, 0.561, 5.462], [4.255, 3.129, 9.68], [6.653, 8.131, 15.012], [3.375, 7.465, 6.42], [9.518, 6.581, 5.842], [6.929, 0.809, 11.704], [7.717, 8.217, 6.517], [4.221, 5.766, 9.784], [3.365, 7.484, 8.046], [2.111, 4.739, 6.566], [0.989, 8.361, 12.018], [8.258, 4.146, 9.028], [6.875, 0.624, 7.577], [3.033, 4.495, 7.862], [9.944, 7.774, 8.13], [6.44, 9.792, 11.324], [0.194, 3.181, 12.092], [5.924, 9.937, 7.029], [8.842, 2.826, 8.276], [9.698, 9.5, 10.113], [4.935, 7.755, 5.965], [0.576, 4.932, 7.064], [10.242, 9.147, 5.936], [0.929, 7.728, 10.486], [9.203, 0.435, 9.644], [5.772, 2.666, 9.671], [5.98, 1.523, 8.569], [8.88, 7.091, 10.495], [5.061, 8.995, 11.674], [8.944, 4.218, 10.465], [7.639, 6.959, 12.819], [1.67, 0.915, 8.793], [10.326, 1.927, 6.306], [8.086, 10.448, 8.422], [2.074, 4.091, 10.4], [5.774, 3.208, 15.037], [8.946, 1.892, 18.065], [0.105, 4.337, 18.089], [1.47, 4.754, 24.533], [1.568, 0.05, 19.192], [8.476, 6.199, 23.003], [3.453, 1.46, 18.716], [1.463, 8.998, 20.644], [10.073, 8.02, 20.502], [8.678, 1.193, 20.708], [2.734, 7.004, 18.544], [6.719, 2.363, 22.527], [8.233, 0.113, 18.857], [1.464, 2.31, 24.47], [5.112, 3.719, 20.596], [3.219, 3.606, 24.109], [1.412, 3.792, 20.528], [6.72, 3.613, 24.114], [6.107, 5.621, 14.382], [4.974, 10.004, 24.53], [3.303, 2.782, 20.405], [10.217, 7.606, 22.512], [3.21, 7.891, 20.474], [6.594, 1.345, 19.149], [6.35, 0.518, 16.292], [6.753, 8.123, 16.972], [4.976, 0.121, 19.371], [6.724, 10.333, 22.716], [8.476, 10.011, 24.527], [7.028, 2.869, 20.427], [3.224, 5.077, 22.718], [6.799, 4.172, 18.866], [6.733, 7.876, 20.417], [10.22, 10.332, 22.706], [0.579, 5.385, 15.088], [3.218, 2.356, 22.522], [0.916, 1.829, 18.456], [4.974, 0.947, 23.007], [10.223, 8.86, 24.096], [1.471, 0.944, 22.995], [10.212, 2.36, 22.516], [1.515, 1.214, 20.865], [8.526, 3.772, 15.831], [3.34, 4.454, 19.058], [8.472, 2.318, 24.479], [4.974, 6.195, 23.006], [10.425, 6.955, 18.792], [3.225, 8.858, 24.1], [6.734, 7.611, 22.521], [3.227, 7.604, 22.517], [3.225, 10.329, 22.709], [4.968, 4.756, 24.538], [3.248, 3.471, 16.305], [2.088, 10.172, 17.059], [1.473, 7.563, 24.465], [4.712, 1.206, 20.962], [1.513, 5.322, 19.173], [10.274, 2.573, 20.289], [8.483, 7.567, 24.478], [6.722, 5.083, 22.724], [8.456, 6.708, 20.91], [8.471, 0.951, 23.001], [1.472, 6.19, 22.999], [2.444, 1.802, 16.68], [4.966, 2.313, 24.483], [8.366, 9.138, 20.335], [4.978, 7.564, 24.476], [8.473, 4.761, 24.534], [10.222, 5.077, 22.713], [4.905, 6.447, 20.71], [6.728, 8.861, 24.106], [10.219, 3.607, 24.105], [1.474, 10.004, 24.52], [8.526, 6.926, 16.737], [6.49, 9.392, 18.655], [3.41, 6.051, 15.11], [7.336, 4.181, 14.484], [1.065, 7.874, 16.343], [2.405, 4.344, 12.966], [9.854, 3.074, 16.914], [9.972, 8.235, 12.63], [6.68, 0.894, 13.328], [8.782, 3.778, 20.544], [0.64, 2.247, 15.855], [3.312, 9.347, 18.931], [5.118, 5.4, 17.2], [6.435, 6.902, 18.68], [5.586, 1.271, 14.912], [5.308, 5.188, 19.02], [4.987, 9.029, 20.724], [4.513, 4.648, 15.67], [3.777, 1.022, 15.249], [2.843, 8.402, 17.162], [1.902, 5.831, 14.053], [4.568, 8.405, 16.674], [1.538, 6.453, 20.856], [9.904, 7.976, 17.266], [10.304, 9.568, 18.769], [8.476, 9.352, 17.131]]}, "structure_after_r2SCAN": {"cell_angstrom": [10.5, 10.5, 30.0], "elements": "Si O Si O O O O O O Si O O O O Si Si O Si O Si O O O O Si O Si Si O O Si O O Si Si Si O O O Si O Si O O O Si Si Si Si O O O O O O O O O O O Si Si O O Si O O Si O O O O O O O Hf Hf O O Hf O O O Hf O O Hf O Hf O O Hf O Hf O O Hf Hf O O Hf O O Hf O O O O Hf Hf Hf O O O O O Hf O Hf O O O O O O O O Hf Hf O O O Hf Hf Hf O O O O O O Hf Hf O O O O Ga O O Nb O O O O O O O Nb Nb O Ga O Nb Nb O O Nb O O", "tags": "00010100001101010001111001111001111101100101001000011001000111011110001111212111112121212121211111221211212122221112212222211211122122121222122211111111111111111111111111", "positions_angstrom": [[9.522, 5.212, 6.685], [1.116, 10.161, 7.895], [8.882, 2.516, 6.678], [1.529, 10.005, 12.077], [2.77, 6.05, 5.852], [8.249, 3.63, 12.9], [8.828, 3.955, 5.901], [6.67, 3.954, 9.251], [2.35, 8.626, 5.97], [1.227, 9.735, 6.306], [2.056, 7.47, 12.871], [9.923, 5.598, 12.52], [7.623, 1.512, 6.411], [4.517, 8.288, 10.354], [9.323, 7.994, 6.624], [3.375, 4.444, 9.432], [2.025, 3.406, 5.59], [4.542, 7.228, 9.135], [2.175, 1.933, 7.64], [2.723, 0.473, 11.56], [8.416, 1.138, 10.831], [0.157, 1.279, 9.421], [2.587, 1.995, 12.081], [5.944, 7.46, 8.317], [6.15, 8.318, 6.937], [4.09, 10.266, 12.05], [9.222, 6.984, 12.04], [10.139, 8.05, 9.682], [2.729, 0.56, 9.925], [8.635, 5.38, 8.052], [1.447, 2.0, 6.183], [5.382, 8.072, 12.858], [6.035, 2.066, 11.118], [6.629, 7.36, 13.628], [9.465, 4.108, 11.976], [1.88, 3.452, 11.903], [1.71, 0.561, 5.462], [4.246, 3.125, 9.654], [7.282, 8.302, 14.729], [3.375, 7.465, 6.42], [9.518, 6.581, 5.842], [7.012, 0.868, 11.603], [7.717, 8.217, 6.517], [4.264, 5.764, 9.773], [3.365, 7.484, 8.046], [2.111, 4.739, 6.566], [1.123, 8.439, 11.984], [8.258, 4.146, 9.028], [6.875, 0.624, 7.577], [3.033, 4.495, 7.862], [9.944, 7.774, 8.13], [6.487, 9.879, 11.193], [0.296, 3.2, 12.072], [5.924, 9.937, 7.029], [8.842, 2.826, 8.276], [9.676, 9.508, 10.124], [4.935, 7.755, 5.965], [0.576, 4.932, 7.064], [10.242, 9.147, 5.936], [1.111, 7.932, 10.408], [9.225, 0.442, 9.597], [5.764, 2.677, 9.655], [5.98, 1.523, 8.569], [9.19, 6.992, 10.429], [5.128, 9.087, 11.617], [9.0, 4.227, 10.44], [7.707, 7.054, 12.478], [1.67, 0.915, 8.793], [10.326, 1.927, 6.306], [8.086, 10.448, 8.422], [2.136, 4.188, 10.456], [6.367, 3.402, 15.145], [9.769, 2.704, 17.717], [0.803, 4.929, 18.061], [2.353, 5.532, 24.15], [2.451, 0.728, 18.896], [9.358, 6.977, 22.619], [4.257, 2.104, 18.353], [2.357, 9.714, 20.293], [10.925, 8.765, 20.126], [9.543, 1.96, 20.313], [3.582, 7.658, 18.185], [7.601, 3.141, 22.144], [9.119, 0.857, 18.535], [2.346, 3.088, 24.087], [5.949, 4.466, 20.198], [4.102, 4.384, 23.726], [2.271, 4.526, 20.234], [7.603, 4.391, 23.73], [6.376, 5.808, 14.191], [5.856, 10.782, 24.146], [4.127, 3.48, 20.019], [11.1, 8.384, 22.128], [4.106, 8.603, 20.088], [7.445, 2.077, 18.702], [6.776, 0.504, 16.128], [7.531, 8.941, 16.588], [5.842, 0.835, 18.981], [7.606, 11.111, 22.333], [9.359, 10.789, 24.144], [7.858, 3.589, 20.033], [4.106, 5.855, 22.334], [7.67, 4.955, 18.511], [7.604, 8.616, 20.021], [11.102, 11.11, 22.322], [1.042, 5.617, 15.411], [4.101, 3.134, 22.138], [1.748, 2.481, 18.095], [5.856, 1.726, 22.624], [11.106, 9.638, 23.712], [2.354, 1.722, 22.611], [11.095, 3.138, 22.132], [2.401, 1.976, 20.49], [9.05, 4.543, 15.606], [4.139, 5.133, 18.705], [9.354, 3.096, 24.096], [5.856, 6.973, 22.623], [11.304, 7.709, 18.398], [4.107, 9.636, 23.716], [7.616, 8.389, 22.137], [4.109, 8.382, 22.134], [4.108, 11.107, 22.326], [5.85, 5.534, 24.154], [3.717, 4.028, 15.931], [2.733, 10.782, 16.764], [2.355, 8.341, 24.082], [5.623, 1.959, 20.558], [2.327, 6.026, 18.863], [11.098, 3.398, 19.861], [9.366, 8.345, 24.094], [7.605, 5.862, 22.34], [9.324, 7.454, 20.493], [9.354, 1.73, 22.618], [2.355, 6.968, 22.615], [2.896, 2.358, 16.336], [5.849, 3.091, 24.1], [9.242, 9.898, 20.049], [5.861, 8.342, 24.092], [9.355, 5.539, 24.151], [11.105, 5.856, 22.33], [5.78, 7.18, 20.346], [7.611, 9.639, 23.722], [11.101, 4.385, 23.722], [2.357, 10.782, 24.137], [9.332, 7.724, 16.441], [7.423, 10.09, 18.425], [3.824, 6.477, 14.88], [7.714, 4.457, 14.403], [1.846, 8.464, 15.894], [2.447, 4.46, 13.047], [10.53, 3.977, 16.553], [10.119, 8.221, 12.588], [6.976, 0.95, 13.223], [9.568, 4.521, 20.265], [1.123, 2.867, 15.518], [4.197, 10.016, 18.518], [5.813, 5.959, 16.868], [7.143, 7.677, 18.238], [6.104, 1.547, 14.811], [6.127, 5.894, 18.676], [5.838, 9.764, 20.362], [5.051, 5.15, 15.481], [4.302, 1.474, 14.957], [3.575, 9.016, 16.8], [2.224, 6.016, 14.133], [5.216, 8.951, 16.166], [2.412, 7.19, 20.489], [10.73, 8.758, 16.898], [11.128, 10.277, 18.45], [9.322, 10.162, 16.732]]}, "run_times": ["melt and quench of 2 cells with the learned potential PET-MAD, 64 runs (170 atoms): 2,083 to 6,668 s each on 4 vCPUs (AMD EPYC, Intel Xeon).", "r²SCAN relaxation, 128 runs (170 atoms): 102 to 1,479 s each on 16 vCPUs (AMD EPYC, Intel Xeon).", "HSE06 single point, 4 runs (170 atoms): 487 to 857 s each on 16 vCPUs (AMD EPYC, Intel Xeon)."]}